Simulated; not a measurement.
{"formula": "La2(SeO3)3", "space_group": "Pnma", "property": "point defect", "of": {"defect": "La vacancy"}, "method": {"name": "HSE06 supercell at one k-point, with the atoms held where r²SCAN left them after a search in PBEsol, and corrected for its size", "program": "VASP 6.6.1, with our DFT code for the band gap and the permittivities, and pydefect 0.10.1 for the correction"}, "notes": ["Charges from +1 to −3 were calculated, in a supercell of 112 atoms whose images lie 11.1 Å apart. There, at one mean-value k-point, away from Γ, VASP relaxed 72 defect structures with PBEsol, and then, with r²SCAN, the best at each charge that the defect held. A relaxation stops, often at its first step in the second functional, once it is predicted to gain under 4 meV more in the first or 8 meV in the second, and that gain is counted. One that runs out of steps may have up to 50 meV left. The size correction (after Kumagai and Oba) uses a static permittivity of 11.0 to 12.3 by axis.", "The remaining notes are on the crystal's structure and ground state.", "The gap in r²SCAN is typically 20 to 30% too narrow, by our tests."], "caution": "Some of these results are doubtful; see the notes after them.", "structure": {"cell": {"a": 8.476, "b": 14.327, "c": 7.1}, "sites": [["La", "8d", 0.1987, 0.0639, 0.1813], ["Se", "4c", 0.4572, 0.25, 0.408], ["Se", "8d", 0.0478, 0.1245, 0.68], ["O", "4c", 0.1565, 0.25, 0.0682], ["O", "8d", 0.0572, 0.6557, 0.7618], ["O", "8d", 0.0745, 0.0403, 0.8508], ["O", "8d", 0.1149, 0.575, 0.413], ["O", "8d", 0.2004, 0.0974, 0.534]], "relaxed_in": "r²SCAN", "starting_structure": "a measured one from the Crystallography Open Database"}, "values": {"stable_charges": null, "transition_levels": null}, "ground_state": {"method": "r²SCAN", "program": "our DFT code", "energy_above_hull_meV_per_atom": 0, "magnetic_order": "none"}, "notes_on_the_results": {"notes": ["VASP then ran HSE06 on four of the defect's structures and on the perfect cell, with the atoms held. Those are the states that were stable in r²SCAN or might become so, and the hybrid hasn't tested any other charge. The valence-band top is the perfect cell's highest level, moved by r²SCAN's step from its k-point to the true top, and the gap of 5.1 eV is HSE06's by our DFT code.", "Its levels in HSE06 aren't settled, since not every run finished soundly.", "Counting from the valence-band top, the study from r²SCAN's energies, in the same gap, has (0/−1) not settled; (−1/−3) at 1.93 eV.", "These further numbers aren't settled. By HSE06's own states, at −1, −2 and −3, the metastable (−2/−3) lies 1.20 eV above the valence-band top, and (−1/−3) lies 2.04 eV above the valence-band top.", "The remaining notes are on the crystal's structure and ground state.", "Learned potentials relaxed some other structures of this formula and put them higher, and DFT didn't calculate them, so one may still be lower."], "on_the_method": {"known_error": "This sort of defect wasn't checked systematically, but donors' levels deeper than 0.1 eV were 0.3 eV from measured ones on average, and anion vacancies' 0.5 eV."}}, "run_times": {"this_property": ["Our DFT code, r²SCAN single point (56 atoms, 12 k-points): 23 s on 4 vCPUs (AMD EPYC).", "Our DFT code, HSE06 single point with band energies (56 atoms, 8 k-points, bands at 1 k-point): 6.2 min on 32 vCPUs (AMD EPYC).", "Our DFT code, r²SCAN single point with band energies (56 atoms, 24 k-points, bands at 4 k-points): 18 s on 16 vCPUs (AMD EPYC).", "Our DFT code, r²SCAN DFPT Γ-point phonons, permittivity and Born charges with their ground state (56 atoms, 12 k-points, further k-points of its own for the field's response): 3.9 min on 16 vCPUs (AMD EPYC).", "pydefect, finite-size charge corrections, 87 runs: 2 to 8 s each on 4 vCPUs, summing to 3.7 min.", "Its runs, timed or not, include those on the perfect crystal, and the semilocal search for the defect's structures."]}}